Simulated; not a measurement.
{"formula": "ZrTi2ZnN", "space_group": "P4/mmm", "property": "orbital make-up of the electronic states", "method": {"name": "r²SCAN, with Löwdin's projections of the states", "program": "our DFT code", "known_error": "In our tests on 61 crystals, our DFT code and VASP agreed within 0.05 eV on a centre and 1 point on a share nine times in ten, but another choice of orbitals often changes a share by 10 to 60% of itself, and typically moves a centre by 0.1 eV, or by 0.3 for an early metal's d and 0.7 for a metal's p."}, "notes": ["Our DFT code projects the states on free atoms' orbitals, made orthogonal by Löwdin's method, and our own script averages over energy, so counts and shares are approximate.", "A shell's centre is the mean energy of the middle 80% of its filled states, over all its element's atoms, and its marks are the means around their 10% and 90% points. Its count includes its share of the bonds, so a formally empty shell has one too.", "What a shell has below the lowest energy that is counted, as in the 2s bands of N, O and F, is left out, so its count can be short.", "In our tests against measurement (in arXiv:1505.05245 and arXiv:2007.11150), r²SCAN put the d states of Zn and Cd 1.6 to 3.2 eV too high.", "Energies are from the Fermi level, and states are counted down to −12 eV, or −17 for Zn 3d. A shell may have gaps between its marks, so its centre is a mean and needn't be a level. Weight in a distant band can pull a mark far out, and the centre too.", "Densities of states are of both spins, and are converged to about 5%, except beside narrow peaks and in dips. Those at the Fermi level are averaged over about 0.1 eV, so beside a steep edge they take in its tail.", "The rest of the states lies in shells that aren't named, such as most elements' outer s, or in no orbital, as between the atoms. Most metals' empty p shells aren't projected on, so their neighbours' counts and shares take in part of that weight."], "caution": "The crystal's structure or ground state is in some doubt; see the notes after the results.", "structure": {"cell": {"a": 4.093, "c": 4.47}, "sites": [["Zr", "1a", 0, 0, 0], ["Ti", "2e", 0, 0.5, 0.5], ["Zn", "1c", 0.5, 0.5, 0], ["N", "1b", 0, 0, 0.5]], "relaxed_in": "r²SCAN", "starting_structure": "a calculated one from the Alexandria database"}, "values": {"filled_shells": {"Zr 4d": {"electrons_per_atom": 3.2, "centre_eV": -2.19, "lower_mark_eV": -5.8, "upper_mark_eV": -0.4}, "Ti 3d": {"electrons_per_atom": 2.8, "centre_eV": -1.88, "lower_mark_eV": -5.6, "upper_mark_eV": -0.3}, "Zn 3d": {"electrons_per_atom": 9.9, "centre_eV": -7.12, "lower_mark_eV": -7.2, "upper_mark_eV": -7.0}, "N 2p": {"electrons_per_atom": 4.1, "centre_eV": -5.39, "lower_mark_eV": -6.6, "upper_mark_eV": -4.2}}, "states_at_the_fermi_level_per_eV_per_atom": 0.47, "mean_states_per_eV_per_atom_in_ranges_from_the_fermi_level": {"−1.5 to 0 eV": 0.69, "−0.3 to 0 eV": 0.54, "0 to 0.3 eV": 0.59, "0 to 1.5 eV": 0.82}, "shares_at_the_fermi_level_percent": {"Ti 3d": 66, "Zr 4d": 25, "N 2p": 1, "Zn 3d": 1, "the rest": 7}, "states_at_the_fermi_level_per_eV_per_atom_of_its_element": {"Zr 4d": 0.6, "Ti 3d": 0.78, "Zn 3d": 0.018, "N 2p": 0.033}}, "ground_state": {"method": "r²SCAN", "program": "our DFT code", "energy_above_hull_meV_per_atom": 57, "magnetic_order": "ferromagnetic", "kind_of_order_is_decided_in_this_method": false}, "notes_on_the_results": {"notes": ["Within 1.5 eV of the Fermi level the density of states, per eV and atom and averaged over about 0.1 eV, is highest (1.10) at −1.20 eV. It stays above half of that from −2.03 to −0.83 eV, which reaches beyond those 1.5 eV. Within 1.5 eV of the Fermi level it is lowest (0.45) at +0.05 eV.", "The remaining notes are on the crystal's structure and ground state.", "The magnetic order is undecided, since the lowest states are too close to rank with confidence. DFT often gives a metal weak moments that the real one lacks, so this one's may not be real."]}, "run_times": {"this_property": ["Our DFT code, r²SCAN single point with density of states, 2 runs (5 atoms, 3,840-point k-mesh for the density of states, spin-polarised): 17 s (648 k-points) and 28 s (2,028 k-points) on 16 vCPUs (AMD EPYC)."]}}